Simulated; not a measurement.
{"formula": "CoTa2O6", "space_group": "P4_2/mnm", "property": "relaxed structure and ground state", "method": {"name": "PBE", "program": "dft", "in_general": "The crystal is relaxed with density functional theory in a plane-wave PAW code, using PBE, a GGA functional, with spin. DFT starts from a learned potential's guess (PET-MAD or PET-OMat) where that lies near the starting structure, and from the starting structure too where the guess goes far. A few collinear magnetic orders are tried wherever a moment survives, and the relaxation keeps the starting symmetry unless such an order lowers it. All this is at 0 K, for perfectly ordered crystals, without zero-point energy, spin–orbit coupling, a Hubbard U or long-range dispersion forces."}, "structure": {"cell": {"a": 4.803, "c": 9.121}, "sites": [["Co", "2a", 0, 0, 0], ["Ta", "4e", 0, 0, 0.3299], ["O", "4f", 0.3107, 0.3107, 0], ["O", "8j", 0.2948, 0.2948, 0.3246]], "relaxed_in": "PBE", "starting_structure": "a measured one from the Crystallography Open Database", "before_relaxation": {"space_group": "P4_2/mnm", "cell": {"a": 4.736, "c": 9.171}, "sites": [["Co", "2a", 0, 0, 0], ["Ta", "4e", 0, 0, 0.3304], ["O", "4f", 0.3109, 0.3109, 0], ["O", "8j", 0.2967, 0.2967, 0.3255]]}}, "values": {"volume_Å3_per_atom": 11.69, "density_g_per_cm3": 8.16, "formation_energy_eV_per_atom": -2.36, "band_gap_eV": 0.61, "least_direct_gap_eV": 0.61, "magnetic_order": "antiferromagnetic", "net_spin_moment_μB_per_formula_unit": 0.0, "largest_atomic_spin_moment_μB": 2.49}, "measured": ["Measured at an unlisted temperature: a = 4.736 Å and c = 9.171 Å (Reimers et al., Journal of Solid State Chemistry 83, 20, 1989; COD 1530640). The relaxed volume is 2.3% larger. In the measured cell, the relaxed fractional coordinates put every atom within 0.02 Å of its measured place."], "notes_on_the_results": {"notes": ["Relaxed CoTa₂O₆: space group P4_2/mnm, 18 atoms in the primitive cell, 11.69 Å³ per atom, 8.16 g/cm³", "Neighbours: Co has 6 O (2 at 2.11 and 4 at 2.12 Å) [CoO₆ octahedron, angles 82 to 98°]. Ta has 6 O (2 at 1.98, 2 at 2.00 and 2 at 2.02 Å) [TaO₆ octahedron, angles 79 to 96°]. O1 has 2 Ta at 2.02 Å and 1 Co at 2.11 Å. O2 has 2 Ta at 1.98 and 2.00 Å and 1 Co at 2.12 Å. The shortest Co–Ta distance is 3.01 Å and Ta–Ta 3.10 Å.", "Formation energy: −2.360 eV per atom, from ferromagnetic hcp Co (space group P6_3/mmc), bcc Ta (space group Im-3m) and O₂ molecules.", "Magnetism: antiferromagnetic, with no net moment. Spins are opposed in half of the Co–Co pairs at 4.80 Å and in half at 5.69 Å. The spins form (100) layers 2.4 Å apart, two up and two down. The moments within atomic spheres, whose radii are about 0.4 of each atom's shortest bond and so grow with it, are Co ±2.49, O1 ±0.03, O2 ±0.04 μB.", "This is the lowest state found from six collinear starts. On the structure relaxed from parallel spins, rougher runs with fewer k-points give the states these energies in meV per Co, by the share of Co–Co pairs that are opposed: this order (half at 4.80 Å and half at 5.69 Å), −7.1; parallel, 0; all at 4.80 Å and half at 5.69 Å, +0.8; none at 4.80 Å and half at 5.69 Å, +1.7. With the full k-points, and relaxed only where that promised a gain, this state lies 7.1 meV per Co below parallel spins. This order promised next to none, so its structure is the one to which the parallel start relaxed. The list leaves out further states, from +3.5 up.", "Band gap (PBE): 0.61 eV, direct. That is in the zone of the magnetic cell, which is twice as large as the crystal's primitive cell and folds its bands."]}, "run_times": {"this_calculation": ["PBE single point, 10 runs: from 4 s (18 atoms, 75 k-points, light settings) to 29 s (36 atoms, 32 k-points, spin-polarised, light settings) on 4 vCPUs (AMD EPYC), summing to 2.4 min.", "PBE single point, 2 runs (36 atoms, 96 k-points, spin-polarised): 16 to 26 s each on 16 vCPUs.", "PBE relaxation (18 atoms, 100 k-points, spin-polarised, 6 steps): 7 s on 16 vCPUs (AMD EPYC).", "PBE single point with band energies, 2 runs (36 atoms, 96 k-points, spin-polarised): 29 s (bands at 11 k-points) and 90 s (bands at 62 k-points) on 16 vCPUs.", "Together these used 54 vCPU-minutes."]}}